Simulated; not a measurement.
{"formula": "CuNi6S8", "space_group": "R-3", "property": "plasma frequency and Fermi velocity", "method": {"name": "r²SCAN", "program": "The DFT code and BoltzTraP2 26.3.1", "known_error": "In our tests on 28 metals, its plasma frequencies missed the measured ones by 13% in the median and were mostly too high, most of all in the magnets Fe and FeSn, at 1.7 and 2.6 times the measured."}, "notes": ["BoltzTraP2 interpolated the bands from 426 irreducible k-points. The sums over the Fermi surface are at 300 K, without spin–orbit coupling. The plasma frequency is Drude's, unscreened. All electrons are taken to have one mean free path λ, which isn't calculated. Correlations that make electrons heavier are left out.", "These are the figures of the magnetic order that is given, and can change much with that order.", "The remaining notes are on the crystal's structure and ground state.", "Without a U, r²SCAN can turn an insulating sulfide or selenide with moments into a metal, as r²SCAN did GaV₄S₈ in our tests, though most such metals had no gap in HSE06 either."], "caution": "The crystal's structure or ground state is in some doubt; see the notes after the results.", "values": {"plasma_frequency_eV": 1.39, "rms_fermi_velocity_1e5_m_per_s": 1.93, "resistivity_times_mean_free_path_1e-16_ohm_m2": 53.0, "lowest_plasma_frequency_eV": 1.2, "highest_plasma_frequency_eV": 1.48, "resistivity_times_mean_free_path_along_best_axis_1e-16_ohm_m2": 48.3, "resistivity_times_mean_free_path_along_worst_axis_1e-16_ohm_m2": 66.0, "spin_polarisation_of_current_percent": 10}, "structure": {"cell": {"a": 9.161, "c": 9.783}, "sites": [["Cu", "3a", 0, 0, 0], ["Ni", "18f", 0.0209, 0.1886, 0.3767], ["S", "6c", 0, 0, 0.2217], ["S", "18f", 0.0404, 0.4104, 0.2526]], "relaxed_in": "r²SCAN", "starting_structure": "a calculated one from the Alexandria database"}, "ground_state": {"method": "r²SCAN", "program": "dft", "energy_above_hull_meV_per_atom": 108, "magnetic_order": "ferromagnetic"}, "notes_on_the_results": {"notes": ["The plasma frequency is 1.48 eV in the ab plane and 1.20 along c, with a root mean square of 1.39.", "The resistivity times λ is 48.3 × 10⁻¹⁶ Ω m² in the ab plane and 66.0 along c, with a harmonic mean of 53.0.", "The mean plasma frequency is 1.03 eV for the majority spin and 0.93 eV for the minority spin, which add in squares. In these sums the two spins have 0.22 and 0.10 states per eV and atom, with root-mean-square velocities of 1.72 and 2.33 × 10⁵ m/s. With one relaxation time, the current's spin polarisation is 10%, in favour of the majority spin.", "The remaining notes are on the crystal's structure and ground state.", "DFT often gives a metal weak moments that the real one lacks, so this one's may not be real."]}, "run_times": {"this_property": ["r²SCAN single point with band energies, 5 runs (15 atoms, 432 k-points, spin-polarised): from 37 s to 88 s (both of those: bands at 320 k-points) on 16 vCPUs, summing to 5.0 min.", "BoltzTraP2, band interpolation and Boltzmann transport, 3 runs (15 atoms, 11 bands): from 3 s (426 irreducible k-points) to 4 s (178 irreducible k-points) on 4 vCPUs (AMD EPYC), summing to 11 s.", "Together these used 80 vCPU-minutes."]}}